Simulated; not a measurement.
{"formula": "Li4FePdO6", "space_group": "C2", "property": "relaxed structure and formation energy", "method": {"name": "r²SCAN+U (U = 2.5 eV on Fe)", "program": "dft", "known_error": "On oxides and halides with a U in our tests, it missed measured formation enthalpies by 0.03 eV per atom and volumes by 1% on average. Its competing phases and elements may have used any of our builds. Put on one zero, their energies agreed within 0.13 meV per atom in nine of ten, but about one magnetic run in fifty ended in another state."}, "notes": ["A learned potential took the relaxation's first steps, and DFT finished it. No distortion of lower symmetry was looked for, except any that an order of spins or orbitals brings, so the crystal may be unstable against one.", "The hull is built from a list of measured and predicted phases of these elements, in the same method. Most of those were relaxed by a learned potential and then loosely by DFT, which in a few left the potential's cell as it was.", "The energies of the metals with a U, and of O₂, F₂ and Cl₂, each have a shift that is fitted to measured formation enthalpies.", "A label such as Li1 counts that element's sites, in the structure's order.", "The formation energy is relative to bcc Li, Fe's fitted energy, fcc Pd (ferromagnetic in r²SCAN, unlike the real metal; the moments lower that metal by about 10 meV per Pd atom) and O₂'s fitted energy.", "Our list of phases has no other structure of this formula, so none was compared.", "In our tests on oxides, the gap in r²SCAN with a U missed measured ones by 0.5 eV on average, and was about as often too wide as too narrow.", "r²SCAN+U can choose the wrong magnetic order, or give one to a crystal that really has none."], "caution": "Some of these results are doubtful; see the notes after them.", "values": {"formation_energy_eV_per_atom": -1.673, "energy_above_hull_meV_per_atom": 15, "band_gap_eV": 0.1, "gap_is_direct": false, "least_direct_gap_eV": 0.27, "density_g_per_cm3": 4.51, "volume_Å3_per_atom": 8.77, "magnetic_order": "ferromagnetic", "kind_of_order_is_decided_in_this_method": false, "net_moment_μB_per_formula_unit": 4.0, "dimensions_of_bonding": 3, "is_polar": true, "nearest_neighbours_Å": {"Fe–O": 1.87, "Pd–O": 1.99, "Li–O": 2.03}, "neighbours": {"Li1 and Li3": "6 O at 2.03 to 2.22 Å [LiO₆ octahedron, angles 81 to 95°]", "Li2 and Li4": "6 O at 2.07 to 2.12 Å [LiO₆ octahedron, angles 81 to 97°]", "Fe": "6 O (2 at 1.87, 2 at 1.98 and 2 at 2.01 Å) [FeO₆ octahedron, angles 85 to 93°]", "Pd": "6 O (2 at 1.99, 2 at 2.01 and 2 at 2.02 Å) [PdO₆ octahedron, angles 83 to 93°]", "O1, O2 and O3": "1 Pd at 1.99 to 2.02 Å, 1 Fe at 1.87 to 2.01 Å and 4 Li at 2.03 to 2.22 Å"}, "shortest_distances_of_other_pairs_Å": {"Li–Li": 2.82, "Li–Pd": 2.87, "Li–Fe": 2.88, "Fe–Pd": 2.9}, "lowest_mixture_of_other_formulas": [{"formula": "Li2FeO3", "space_group": "P-1", "share_of_atoms": 0.5, "formation_energy_eV_per_atom": -1.86, "structure_is_from": "the Materials Project"}, {"formula": "Li2PdO3", "space_group": "C2/m", "share_of_atoms": 0.5, "formation_energy_eV_per_atom": -1.517, "structure_is_from": "the Materials Project"}], "energy_above_that_mixture_meV_per_atom": 15}, "structure": {"cell": {"a": 5.02, "b": 8.799, "c": 5.036, "beta": 108.85}, "sites": [["Li", "2a", 0, 0, 0], ["Li", "2a", 0, 0.321, 0], ["Li", "2a", 0, 0.6728, 0], ["Li", "2b", 0, 0.1663, 0.5], ["Fe", "2b", 0, 0.494, 0.5], ["Pd", "2b", 0, 0.8285, 0.5], ["O", "4c", 0.2289, 0.6629, 0.7332], ["O", "4c", 0.235, 0.4899, 0.2779], ["O", "4c", 0.2506, 0.3395, 0.7403]], "relaxed_in": "r²SCAN+U (U = 2.5 eV on Fe)", "before_relaxation": {"source": "a calculated one from the Open Quantum Materials Database", "space_group": "C2", "cell": {"a": 5.023, "b": 8.684, "c": 5.016, "beta": 109.71}, "sites": [["Li", "2a", 0, 0, 0], ["Li", "2a", 0, 0.3234, 0], ["Li", "2a", 0, 0.66, 0], ["Li", "2b", 0, 0.1612, 0.5], ["Fe", "2b", 0, 0.4946, 0.5], ["Pd", "2b", 0, 0.8283, 0.5], ["O", "4c", 0.2283, 0.6533, 0.7342], ["O", "4c", 0.2351, 0.49, 0.2706], ["O", "4c", 0.2411, 0.3408, 0.7326]]}}, "notes_on_the_results": {"notes": ["Another state ties with parallel spins, which are shown by convention.", "Through their 6 O, Li1 to Li3 each share edges with 8 Li, 2 Fe and 2 Pd, and corners with 2 Li (Li–O–Li 170 to 176°), 2 Fe and 2 Pd. Through its 6 O, Li4 shares edges with 6 Li, 3 Fe and 3 Pd, and corners with 6 Li (Li–O–Li 170 to 176°). Through its 6 O, Fe shares edges with 9 Li and 3 Pd, and corners with 6 Li. Through its 6 O, Pd shares edges with 9 Li and 3 Fe, and corners with 6 Li.", "The relaxed crystal is itself among the listed phases, one from OQMD.", "The magnetic order is undecided, since the lowest states are too close to rank with confidence.", "The gap depends on the order: in r²SCAN+U and on the same k-points, another state, with opposed spins and no net moment, has a gap that is 0.19 eV wider.", "Occupations of the d shells' natural orbitals, out of 1 for each spin, with U = 2.5 eV on Fe: Fe, majority 1.00 × 3, 0.99, 0.74 and minority 0.37, 0.32, 0.14 × 2, 0.12.", "The electrons with a U may settle in several states, and this is the lowest that a search found in this cell.", "The band gap is indirect, from a point near k = (0.38, 1, −0.32) to a point near k = (0.35, 0, −0.28). Both edges of the gap belong to the majority spin. The least direct gap within one spin lies at a point near k = (0.47, 0, −0.48). Here k is in the reciprocal axes of the conventional cell."]}, "run_times": {"relaxation_and_ground_state": ["The learned potential PET-OMat, first guess at the structure, which DFT may not use (12 atoms): 7 s on 4 vCPUs (AMD EPYC).", "r²SCAN+U single point, 17 runs (12 atoms): from 12 s to 34 s (both of those: 60 k-points, spin-polarised, light settings) on 4 vCPUs (Intel Xeon), summing to 6.7 min.", "r²SCAN+U single point, 10 runs (spin-polarised): from 10 s (12 atoms, 480 k-points) to 62 s (48 atoms, 48 k-points, light settings) on 16 vCPUs, summing to 4.9 min.", "r²SCAN+U search for the lowest filling of the orbitals, 3 runs (12 atoms, 3×3×3 k-mesh, spin-polarised, light settings): 14 to 63 s each on 4 vCPUs (Intel Xeon), summing to 1.7 min.", "r²SCAN+U relaxation, 2 runs (12 atoms, spin-polarised): 12 s (100 k-points, 7 steps) and 54 s (360 k-points, 11 steps) on 16 vCPUs (Intel Xeon).", "r²SCAN+U single point with band energies, 3 runs (12 atoms, 8×8×8 k-mesh, spin-polarised): from 10 s (bands at 33 k-points) to 56 s (bands at 310 k-points) on 16 vCPUs, summing to 95 s.", "Together these used 2.6 vCPU-hours."]}}